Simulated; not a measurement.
{"step": "CH* → C* + H*", "face": "Ni(111)", "about": "Part of a network of reactions for the thermal atomic layer deposition of Ni on itself. The slab was cut from the crystal at rev-vdW-DF2's lattice (a = 3.497 Å), and is 6.1 Å thick, with its lowest 50% of atoms held. It's a magnet in rev-vdW-DF2, with up to 0.7 μB on an atom, and the learned potentials that proposed its structures take no spin. In rev-vdW-DF2's tests of this slab with Cl, CO and an adatom, a finer k-mesh than the energies' moved an energy of adsorption by up to 0.01 eV (0.8%), a wider cell (where the site was the same) by 0.007 eV (0.4%), and more held layers by 0.01 eV (0.6%), where the percentages are of those energies' mean size. r²SCAN+rVV10 makes the clean slab a stronger magnet than rev-vdW-DF2 does (0.81 μB an atom against 0.65), and can stand apart on it: counted from CH₄ and H₂, it puts a C atom 0.48 eV higher, against at most 0.13 on the pure metals without spin.", "method": "Plane-wave PAW DFT in our DFT code. rev-vdW-DF2 made the structures and vibrations, from starts that learned potentials proposed, and r²SCAN+rVV10, optB88-vdW and RPBE are single points on those structures. optB88-vdW is close kin to rev-vdW-DF2, so their agreement shows little, and RPBE has no dispersion, so it binds large fragments too weakly. A star marks what is adsorbed. Each fragment is alone in its cell on a clean face, where a film that grows is crowded and rough. Energies are electronic, with no zero-point energy unless they say so. The slab is Ni64, with its lowest 32 atoms held, in a cell of 0.85 nm² by 22.5 Å, with a dipole correction. Its k-mesh is 2×2 shifted for structures and 3×3 shifted for energies, which are extrapolated from a Gaussian smearing of 0.2 eV. Each energy had a search for lower electronic states. rev-vdW-DF2's also tested for a magnet, and the other methods have spin only where it found one. Wavenumbers are with the slab held still, so by the reduced mass the stretch of a bond to one of its atoms is too low, by up to about half where that atom is much the lighter. Reactants and products are each at their lowest found, and apart, from runs that aren't among those timed here. Atoms count as bonded within 1.22 times the sum of their covalent radii plus 0.1 Å, and hollows of different stacking aren't told apart.", "search": "The learned potential PET-MAD began 18 scans and 40 guesses with the bonds half made, and refined the lowest, which it also tried at 24 other places. Another learned potential climbed from 32 copies of the lowest tops. DFT tried 4 of the lowest paths, and a lower one may exist. Moves between sites and conformers are taken to be faster than the step. One calculator jumped between all these structures, which is the likely cause of any warning on its trajectory's energy.", "known_errors": ["Against 15 barriers of small molecules on Ru, Rh, Ir and NiAl, derived from measurements (three are those of functionals that match molecular beams, one of them RPBE), the mean absolute error was 0.41 eV (46% of the mean size) in rev-vdW-DF2, 0.50 (55%) in r²SCAN+rVV10, 0.35 (39%) in optB88-vdW and 0.16 (18%) in RPBE. On average rev-vdW-DF2 put the 7 from the gas 0.56 eV (77%) too low, the 5 splittings on the surface 0.29 eV (31%) too low and the 3 recombinations 0.28 eV (22%) too high. In rev-vdW-DF2, 29 differences between them of over 0.2 eV (0.87 on average) were 58% off, and 86% had the right sign. So rev-vdW-DF2 missed our pass mark (0.2 eV and 25%, with differences under 50% off and 85% right in sign). RPBE met it. Trends between faces are barely tested. No measured case had a halogen, a precursor or a large ligand, or was on Mo or a silicide.", "A random 162 steps were searched again on PET-MAD alone, about three times as hard and from another seed. In rev-vdW-DF2 its top was over 0.1 eV lower (about 14% of a typical barrier) in 24, and that much higher in 11. Only 10 of the lower ones were converged saddles that lead to the products, and those were at most 0.5 eV lower.", "As a test of the program alone, VASP made r²SCAN+rVV10 single points on the same structures for 1099 steps of smaller fragments without spin. Its barriers differed from our DFT code's by a mean 0.004 eV (0.6% of their mean size), and by at most 0.03."], "outcome": "The top is a saddle that was converged on DFT's forces, with a negative curvature along its mode. DFT relaxations from its two sides gave the structures before and after it. Those could stop at 0.05 eV/Å, so either may be a shelf and no true minimum.", "top_above_the_reactants_eV": {"rev-vdW-DF2": 1.3, "r²SCAN+rVV10": 1.27, "optB88-vdW": 1.36, "RPBE": 1.43, "range": "0.16 eV, 12% of their mean size (0.09 eV without RPBE)"}, "reaction_energy_eV": {"rev-vdW-DF2": 0.43, "r²SCAN+rVV10": 0.42, "optB88-vdW": 0.48, "RPBE": 0.58, "range": "0.16 eV, 34% of their mean size (0.06 eV without RPBE)", "signs": "agree"}, "rates": {"about": "By transition-state theory, at kT/h over the highest in free energy of the top and the two sides, with no tunnelling, diffusion or count of equivalent paths. Where two fragments meet, a constant is per site, and is to be multiplied by both coverages. The adsorbate's atoms vibrate harmonically on a rigid slab, with imaginary modes and those under 50 cm⁻¹ raised to that, which understates the entropy of what is loosely bound.", "°C": [200, 300, 400], "forward": {"rev-vdW-DF2_zero_point_change_to_the_top_eV": -0.13, "rev-vdW-DF2_prefactor_over_the_top_at_300_°C_per_s": "1.6e+13", "log10_rate_constant_per_s": {"rev-vdW-DF2": [0.7, 3.0, 4.5], "r²SCAN+rVV10": [1.0, 3.2, 4.7], "optB88-vdW": [0.1, 2.5, 4.1], "RPBE": [-0.7, 1.8, 3.5], "range": [1.7, 1.4, 1.2], "range_without_RPBE": [0.9, 0.7, 0.6]}}, "backward": {"rev-vdW-DF2_zero_point_change_to_the_top_eV": -0.05, "rev-vdW-DF2_prefactor_over_the_top_at_300_°C_per_s": "2.3e+13", "log10_rate_constant_per_s": {"rev-vdW-DF2": [4.6, 6.2, 7.3], "r²SCAN+rVV10": [4.8, 6.3, 7.5], "optB88-vdW": [4.5, 6.1, 7.3], "RPBE": [4.7, 6.3, 7.4], "range": [0.3, 0.2, 0.2], "range_without_RPBE": [0.3, 0.2, 0.2]}}}, "in_rev-vdW-DF2": {"apart": {"CH*": "C to 3 Ni", "C*": "C to 3 Ni", "H*": "H to 3 Ni"}, "along_the_path": {"before": {"eV_against_the_top_on_the_structures_mesh": -1.27, "parting_C1–H2_Å": 1.1, "bonded": "C to 3 Ni"}, "top": {"eV_against_the_top_on_the_structures_mesh": 0.0, "parting_C1–H2_Å": 1.73, "bonded": "C to 3 Ni; H to 1 Ni"}, "after": {"eV_against_the_top_on_the_structures_mesh": -0.84, "parting_C1–H2_Å": 3.02, "bonded": "C to 3 Ni; H to 3 Ni"}}, "at_the_top": {"bonds_to_the_slab_Å": {"C1–Ni(s)": [1.77, 1.77, 1.78], "H2–Ni(s)": [1.5]}, "bader_charge_e": -0.49, "bader_charges_e": {"C1": -0.48, "H2": -0.01}, "work_function_eV": {"clean": 5.33, "with_it": 5.36}, "d_band_centre_of_the_bonded_atoms_when_clean_eV": -1.46, "moment_of_the_cell_μB": {"clean": 41.45, "with_it": 39.57}, "largest_move_of_a_slab_atom_Å": 0.11, "wavenumbers_cm-1": "822i 204 524 533 542 1821", "structure_Å": "C1 0.00 0.00 1.03; H2 1.42 -0.82 1.56; Ni(s) 1.30 -0.75 0.07; Ni(s) -0.01 1.49 0.08; Ni(s) -1.30 -0.74 0.08"}}, "run_times": ["a search for a fragment's poses with the learned potential PET-MAD (66 atoms): 56 s on 16 vCPUs (AMD EPYC).", "a search for a step's saddles with the learned potential PET-MAD (66 atoms): 265 s on 16 vCPUs (AMD EPYC).", "rev-vdW-DF2 search for a saddle and its ends in our DFT code, with the learned potential PET-MAD choosing the steps, 2 runs (66 atoms): 372 to 916 s each on 16 vCPUs (AMD EPYC).", "rev-vdW-DF2 relaxation of a slab in our DFT code (64 atoms): 78 s on 16 vCPUs (AMD EPYC).", "rev-vdW-DF2 single point on a slab in our DFT code, with a search for lower electronic states, 3 runs (64 to 66 atoms): 141 to 168 s each on 16 vCPUs (AMD EPYC, Intel Xeon).", "r²SCAN+rVV10 single point on a slab in our DFT code, with a search for lower electronic states, 2 runs (64 to 66 atoms): 550 to 551 s each on 16 vCPUs (AMD EPYC, Intel Xeon).", "optB88-vdW single point on a slab in our DFT code, with a search for lower electronic states, 2 runs (64 to 66 atoms): 145 to 158 s each on 16 vCPUs (AMD EPYC).", "RPBE single point on a slab in our DFT code, with a search for lower electronic states, 2 runs (64 to 66 atoms): 118 to 316 s each on 16 vCPUs (AMD EPYC, Intel Xeon).", "searches for saddles and their ends with a learned potential, and not DFT (66 atoms): 9 s on one shared H100.", "rev-vdW-DF2 force constants of an adsorbate by finite differences in our DFT code (66 atoms): 246 s on 16 vCPUs (AMD EPYC)."]}